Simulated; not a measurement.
{"formula": "Sr3CeTi4O12", "space_group": "Pm", "property": "band gap", "method": {"name": "HSE06, without phonons or spin–orbit coupling", "program": "dft", "known_error": "In our tests HSE06 left no gap in two magnets that are measured to have one of about 1 eV or more."}, "notes": ["The calculation keeps the crystal's symmetry, so it could miss a gap that needs orbitals or charges to order, or atoms to pair.", "The remaining notes are on the crystal's structure and ground state.", "An order of f orbitals can distort a crystal far more here than it really does.", "r²SCAN+U can choose the wrong magnetic order, or give one to a crystal that really has none."], "caution": "Some of these results are doubtful; see the notes after them.", "values": {"band_gap_eV": 0.0, "sizes_of_the_largest_moments_within_atomic_spheres_μB": {"Ce": 0.95, "Ti": 0.18}}, "structure": {"cell": {"a": 5.538, "b": 7.794, "c": 5.551, "beta": 89.47}, "sites": [["Sr", "1a", 0, 0, 0], ["Sr", "1a", 0.4993, 0, 0.4951], ["Sr", "1b", 0.5072, 0.5, 0.5024], ["Ce", "1b", 0.0129, 0.5, 0.0038], ["Ti", "2c", 0.0039, 0.2491, 0.4997], ["Ti", "2c", 0.5036, 0.2493, 0.0012], ["O", "1a", -0.0195, 0, 0.5384], ["O", "1a", 0.5266, 0, 0.9598], ["O", "1b", 0.0262, 0.5, 0.4489], ["O", "1b", 0.4704, 0.5, 0.0397], ["O", "2c", 0.2455, 0.222, 0.2424], ["O", "2c", 0.2568, 0.2648, 0.7469], ["O", "2c", 0.7483, 0.2461, 0.2555], ["O", "2c", 0.767, 0.2895, 0.7637]], "relaxed_in": "r²SCAN+U (U = 1 eV on Ce and 1.4 eV on Ti)", "starting_structure": "a guess, made by putting other elements into another crystal's structure, and relaxing or resizing it with learned potentials"}, "ground_state": {"method": "r²SCAN+U", "program": "dft", "energy_above_hull_meV_per_atom": 0, "band_gap_eV": 0.0, "magnetic_order": "ferrimagnetic"}, "notes_on_the_results": {"notes": ["It isn't counted as a half-metal in HSE06: the spin of the negative moments has a gap of 4.17 eV, but the Fermi level lies at or beyond its upper edge.", "HSE06's run for the gap ends with other moments than the ground state's: the net moment per formula unit goes from 0.00 to 2.00 μB.", "The remaining notes are on the crystal's structure and ground state.", "The ground state's Fermi level lies about 0.5 eV above a gap of about 0.9 eV, with 1 electron between them for every 20 atoms.", "The crystal comes out as a metal with its U, which suits insulators: a U favours moments, and an order of charges or orbitals that would open a gap can be missed."]}, "run_times": {"this_property": ["HSE06 single point with band energies (20 atoms, 64 k-points, bands at 5 k-points, spin-polarised): 19 min on 16 vCPUs (Intel Xeon).", "PBEsol+U single point, 2 runs (20 atoms, 12 k-points, spin-polarised): 32 to 57 s each on 4 vCPUs (Intel Xeon).", "PBEsol+U search for the lowest filling of the orbitals (20 atoms, 12 k-points, spin-polarised, light settings): 39 s on 4 vCPUs (Intel Xeon).", "HSE06 single point with band energies, with its SCF unconverged, 2 runs (20 atoms, 64 k-points, bands at 5 k-points, spin-polarised): 5.3 to 10 min each on 16 vCPUs (Intel Xeon).", "Together these used 9.2 vCPU-hours."]}}